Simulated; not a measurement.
{"formula": "C17H17ClO4", "space_group": "P-1", "property": "effective masses", "method": {"name": "r²SCAN+rVV10 without spin–orbit coupling or phonons, as the bare bands' conductivity masses, averaged over each edge's carriers at 300 K", "program": "The DFT code and BoltzTraP2 26.3.1"}, "notes": ["A carrier's mass is the harmonic mean over directions.", "The distance to the next band is the least at one k-point, among the states within 0.1 eV of the edge.", "A density-of-states mass gives the effective density of states at 300 K, and can lie under the conductivity mass where a band isn't parabolic.", "Values are capped at 50 mₑ. A heavier mass is only rough, and the interpolation's noise can make it far too light.", "Coordinates of k are in the reciprocal axes of the conventional cell.", "The remaining notes are on the crystal's structure and ground state.", "In a crystal of molecules, the gap in r²SCAN+rVV10 was typically 35 to 45% narrower than by G₀W₀ in our tests."], "structure": {"cell": {"a": 6.717, "b": 8.732, "c": 12.561, "alpha": 91.7, "beta": 100.66, "gamma": 96.01}, "sites": [["C", "2i", 0.0159, 0.1178, 0.3546], ["C", "2i", 0.0129, 0.8265, 0.0495], ["C", "2i", 0.0271, 0.7125, 0.9725], ["C", "2i", 0.0175, -0.0009, 0.275], ["C", "2i", 0.085, 0.4995, 0.8133], ["C", "2i", 0.1504, 0.901, 0.5839], ["C", "2i", 0.1714, 0.2447, 0.3708], ["C", "2i", 0.1807, 0.3737, 0.4535], ["C", "2i", 0.1701, 0.0032, 0.2118], ["C", "2i", 0.1744, 0.8723, 0.135], ["C", "2i", 0.2043, 0.6397, 0.9819], ["C", "2i", 0.3147, 0.2467, 0.3037], ["C", "2i", 0.318, 0.1305, 0.2242], ["C", "2i", 0.3127, 0.8134, 0.4468], ["C", "2i", 0.3484, 0.7945, 0.1445], ["C", "2i", 0.3643, 0.6789, 0.0699], ["C", "2i", 0.4714, 0.1502, 0.1517], ["H", "2i", 0.0424, 0.4312, 0.4374], ["H", "2i", 0.0633, 0.5429, 0.1683], ["H", "2i", 0.072, 0.6036, 0.7673], ["H", "2i", 0.0999, 0.3194, 0.0936], ["H", "2i", 0.1253, 0.1174, 0.9584], ["H", "2i", 0.1371, 0.4096, 0.7671], ["H", "2i", 0.1909, 0.3307, 0.5348], ["H", "2i", 0.2173, 0.1053, 0.6903], ["H", "2i", 0.3109, 0.4582, 0.453], ["H", "2i", 0.3415, 0.9314, 0.4238], ["H", "2i", 0.2663, 0.7348, 0.3756], ["H", "2i", 0.3735, 0.8549, 0.8035], ["H", "2i", 0.4408, 0.0624, 0.0859], ["H", "2i", 0.4713, 0.264, 0.118], ["H", "2i", 0.4491, 0.7816, 0.4987], ["H", "2i", 0.4745, 0.8272, 0.2113], ["H", "2i", 0.4997, 0.6195, 0.0772], ["O", "2i", 0.1221, 0.1243, 0.7407], ["O", "2i", 0.1443, 0.7971, 0.5038], ["O", "2i", 0.2352, 0.5304, 0.9096], ["O", "2i", 0.2904, 0.0081, 0.6038], ["Cl", "2i", 0.5047, 0.4034, 0.3148]], "relaxed_in": "r²SCAN+rVV10", "starting_structure": "a measured one from the Crystallography Open Database"}, "values": {"electron_mass_mₑ": 3.8, "electron_masses_by_direction_mₑ": {"along a": 1.3, "at 10° from the normal to the ab plane": "over 50", "at 12° from b": "over 50"}, "electron_density_of_states_mass_mₑ": 6.4, "effective_density_of_conduction_states_at_300_K_per_cm3": 4e+20, "conduction_bottom_at": "zone-boundary point k = (0, 0.5, 0)", "distance_to_the_next_conduction_band_eV": 0.12, "hole_mass_mₑ": 16, "hole_masses_by_direction_mₑ": {"at 4° from b": 6.1, "at 21° from the normal to the bc plane": "over 50", "at 6° from [10−1]": "over 50"}, "hole_density_of_states_mass_mₑ": 10, "effective_density_of_valence_states_at_300_K_per_cm3": 8.1e+20, "valence_top_at": "Γ", "distance_to_the_next_valence_band_eV": 0.0}, "ground_state": {"method": "r²SCAN+rVV10", "program": "dft", "energy_above_hull_meV_per_atom": 198, "magnetic_order": "none"}, "notes_on_the_results": {"notes": ["The conduction band comes within 0.02 eV of its bottom at Γ too.", "Electrons, whose edge lies at the zone-boundary point k = (0, 0.5, 0): 1.27 mₑ along a, 130 at 10° from the normal to the ab plane and 630 at 12° from b, with a harmonic mean of 3.77. Their band comes within 0.02 eV of that edge at Γ, where the gap counts as direct. Their density-of-states mass, with all bands and valleys, is 6.36 mₑ. At the edge's own wavevector, the next band lies 0.17 eV higher. Among the states within 0.1 eV of the edge, that vertical distance falls to about 0.12 eV.", "Holes, whose edge lies at Γ: 6.07 mₑ at 4° from b, 92 at 21° from the normal to the bc plane and 120 at 6° from [10−1], with a harmonic mean of 16.3. Their density-of-states mass, with all bands and valleys, is 10.2 mₑ. At the edge's own wavevector, the next band lies 0.15 eV lower. Among the states within 0.1 eV of the edge, that vertical distance falls to zero.", "The remaining notes are on the crystal's structure and ground state.", "Its volume ends 6% smaller and its cell's b ends 9% shorter than in the measured structure from which it began. The calculation leaves out thermal and zero-point expansion."], "on_the_method": {"known_error": "We have no test on crystals of molecules or on bands as narrow as its electrons' and holes', whose masses depend strongly on the functional, and whose real carriers often hop as small polarons."}}, "run_times": {"this_property": ["r²SCAN+rVV10 single point with band energies, 5 runs (78 atoms, 18 k-points): from 15 s (bands at 1 k-point) to 2.4 min (bands at 320 k-points) on 16 vCPUs (Intel Xeon), summing to 6.1 min.", "BoltzTraP2, band interpolation and Boltzmann transport (78 atoms, 4 bands, 274 irreducible k-points): 2 s on 4 vCPUs (AMD EPYC).", "Together these used 98 vCPU-minutes."]}}